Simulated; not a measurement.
{"film": "amorphous InGaZnO₄ (cooled at 3 K/ps)", "defect": "one H in an oxygen vacancy", "method": "Plane-wave PAW DFT in VASP 6.6.1, with the potentials In_d, Ga_d_GW, Zn, O and H, at 450 eV, in a periodic amorphous cell of about 72 metal atoms, made self-consistent at the one k-point (¼, ¼, ¼). Each run begins with a rough one in PBEsol, which in a charged cell gives a BRMIX warning, as it starts from neutral atoms. Every run is a single point at a structure that r²SCAN relaxed in our DFT code, in a cell that a learned potential had quenched. A defect's structure is a minimum from a search about one site. It needn't be the lowest there, nor its charge the stable one. The cell has one defect for about 100 O, and a uniform background cancels any charge. Its O are matched to the perfect film's by the least movement, which also names any vacant site, and a distance from the defect is from the nearest of that site and its H. r²SCAN and LAK are meta-GGAs, and HSE06 is a screened hybrid. A quadrupole coupling, as NMR sees it, is C_Q = eQV_zz/h, where V_zz is the largest principal value in size of the electric field gradient at the nucleus, with the atoms at rest and no spin. η is that tensor's asymmetry, from 0 to 1, and near 1 the sign of C_Q means little. Q is 2.85783 for ²H, −25.58 for ¹⁷O, 772 for ¹¹⁵In, 107 for ⁷¹Ga and 122 for ⁶⁷Zn, in mb (Pyykkö, Mol. Phys. 116, 1328, 2018), the last good to 8%. The cores are frozen, so their polarisation is left out. The atoms described are any H, any hydroxyl's O, the nearest metal to any H on metal and, where electrons are trapped, the nearby metal or pair of metals whose spheres gain most s electrons in r²SCAN. Beside an H, those must also match the metals that hold the electrons in our DFT code. If that leaves no O or no metal, the most changed one is added, which is that within 4 Å whose 1s level the defect moves most, up or down. In, Ga and Zn count as bonded to O within 2.65, 2.35 and 2.5 Å, and to H within 2.45, 2.2 and 2.25, and H to O within 1.3.", "film's_making": "The film is modelled by 8 cubic, periodic and stoichiometric cells of 168 atoms, with no surface and no hydrogen of their own. A learned potential cooled each from a melt, at 3 K/ps from 1,900 to 700 K, at no pressure. r²SCAN relaxed the cells to zero pressure, though a cube keeps a shear stress of about 1 GPa, and aged them: it put a vacancy (neutral, and +2) or a proton at each O, or a hydride beside each metal atom, relaxed, undid that and relaxed again, and kept any form that was over 0.04 eV lower with no O–O or metal–metal bond. A wider search can still find lower ones. A sputtered or ALD film isn't made so, and its structure may differ.", "known_errors": "Against PySCF's r²SCAN with all electrons in 11 small molecules, the gradients at In, Ga and Zn were on average 10 to 12% too small with the usual potentials, and 2 to 4% with semicore ones, which free the next s and p shells. With either they were about 4% too small at O, and 3% too large at H. In four cells of amorphous InGaZnO₄, semicore potentials raised In's by 10%, Ga's by 9% and Zn's by 4%. No value here is corrected for that. In five defects' cells with the usual potentials, a cutoff of 600 eV or four k-points moved an element's in r²SCAN by under 1% on average. No larger cell was tried, and no second code has repeated a film.", "lab_check": "Against seven measured couplings of Zn, Ga and O in crystalline oxides and hydroxides, r²SCAN's median miss was 20%, which misses our bar of 15%, LAK's 20% and HSE06's 18%. r²SCAN's were 20 to 26% too small at three Ga, 43% at the one Zn, and up to 17% too large at three O. With semicore potentials, which we tried afterwards, its median miss was 18%. We found none at In or H, or in a film.", "series": "Quadrupole couplings: single H atoms in oxygen vacancies in amorphous InGaZnO₄ (cooled at 3 K/ps)", "cell": {"name": "cell 1, site 140", "atoms_with_no_defect": "In24 Ga24 Zn24 O96", "side_Å": 12.86, "film's_density_g/cm³": 5.88}, "charge": "−1", "hydrogen_is": "H on metal", "metals_about_the_vacant_site_in_the_perfect_film": "GaZn2", "atoms_within_4_Å_of_the_defect_or_described_below,_by_their_numbers_in_this_cell,_xyz_in_Å": "the vacant site: 0.22 -0.07 -0.23; H 167: 0.00 0.00 0.00; Ga 41: 0.35 0.32 1.53; Zn 60: -0.85 1.50 -0.77; O 84: 0.46 1.59 -2.13; Zn 57: -1.10 -2.41 -0.32; O 74: -1.25 0.82 2.34; O 162: 1.30 1.89 1.63; O 151: -1.48 -1.51 -1.97; O 155: 0.79 -1.21 2.51; O 154: -1.96 -1.60 1.40; O 163: -2.62 1.28 -0.07; Ga 35: 2.19 0.99 -2.17; Ga 29: -2.67 0.11 1.32; O 124: 3.02 -0.79 0.95; O 89: 2.74 -0.80 -2.06; O 144: 0.63 -3.29 0.11; O 159: 3.18 1.68 -0.78; Ga 31: -2.47 -0.02 -2.52; O 78: -0.78 3.46 -0.50; In 7: 2.11 -2.72 1.48; In 18: 3.33 1.35 1.37; Ga 38: 3.80 -1.31 -0.64; Zn 52: -0.99 -1.64 3.29; In 9: 0.32 3.77 1.24", "about_this_form": ["A wider search in r²SCAN has since found a lower form at this site and charge.", "Its H is bonded as at charge +1, and metals nearby trap the two further electrons. Except in Ga-rich films with no In, such forms nearly always lie over their site's form at +1 in HSE06, even with the Fermi level at the conduction edge.", "The film doesn't go back once this defect is undone, so its changes include a lasting rearrangement."], "nuclei": [{"nucleus": "²H of atom 167", "is": "an H on metal", "neighbours_(and_how_many_O_each_metal_has)": "Ga at 1.61 Å (3 O), Zn at 1.88 Å (3 O); nearest O at 2.70 and 2.78 Å", "C_Q_MHz": {"r²SCAN": 0.058, "LAK": 0.06, "HSE06": 0.059}, "η": {"r²SCAN": 0.4, "LAK": 0.39, "HSE06": 0.43}}, {"nucleus": "¹⁷O of atom 84", "is": "the most changed O within 4 Å", "neighbours_(and_how_many_O_each_metal_has)": "Ga at 1.83 Å (4 O), Zn at 1.89 Å (3 O), Zn at 1.97 Å (4 O)", "from_the_defect_Å": 2.54, "in_the_perfect_film": "Ga at 1.87 Å (4 O), Ga at 1.92 Å (4 O), Zn at 2.10 Å (4 O), Zn at 2.11 Å (4 O)", "moved_from_there_Å": 0.41, "in_the_perfect_film_in_r²SCAN": {"C_Q_MHz": 4.86, "η": 0.53}, "C_Q_MHz": {"r²SCAN": 5.11, "LAK": 4.78, "HSE06": 5.26}, "η": {"r²SCAN": 0.63, "LAK": 0.61, "HSE06": 0.66}}, {"nucleus": "⁷¹Ga of atom 41", "is": "the nearest metal to an H on metal", "neighbours": "O at 1.83, 1.86 and 1.86 Å; H at 1.61 Å; nearest metal Zn at 2.85 Å", "from_the_defect_Å": 1.61, "in_the_perfect_film": "O at 1.80, 1.84, 1.87 and 1.90 Å; nearest metal Zn at 2.83 Å", "moved_from_there_Å": 0.04, "in_the_perfect_film_in_r²SCAN": {"C_Q_MHz": 13.7, "η": 0.42}, "C_Q_MHz": {"r²SCAN": 12.2, "LAK": 12.2, "HSE06": 12.5}, "η": {"r²SCAN": 0.19, "LAK": 0.2, "HSE06": 0.23}}, {"nucleus": "⁷¹Ga of atom 31", "is": "a metal with a share of the trapped electrons", "neighbours": "O at 1.86 and 1.87 Å; nearest metal Ga at 2.56 Å", "from_the_defect_Å": 3.53, "in_the_perfect_film": "O at 1.82, 1.86, 1.87 and 1.94 Å; nearest metal In at 2.84 Å", "moved_from_there_Å": 1.87, "s_electrons_gained_in_r²SCAN": 0.23, "in_the_perfect_film_in_r²SCAN": {"C_Q_MHz": 19.0, "η": 0.53}, "C_Q_MHz": {"r²SCAN": 50.7, "LAK": 51.9, "HSE06": 53.0}, "η": {"r²SCAN": 0.43, "LAK": 0.47, "HSE06": 0.45}}], "other_atoms_within_4_Å": {"columns": "the atom (and its neighbours), its distance from the defect in Å, C_Q in MHz in the perfect film in r²SCAN, the same here in r²SCAN, LAK and HSE06, and η here in r²SCAN", "rows": ["Zn 60 (3 O and 1 H, was 4 O) 1.88 31.1 37.6 38.1 38.3 0.74", "Zn 57 (4 O) 2.67 15.9 -18.7 -19.0 -19.4 0.88", "O 74 (InGa2) 2.78 4.05 4.55 4.31 4.74 0.14", "O 162 (In2Ga) 2.82 5.22 5.53 5.13 5.79 0.49", "O 151 (InGaZn) 2.83 4.95 4.62 4.23 4.87 0.35", "O 155 (InGaZn2) 2.89 -2.28 -2.30 -2.27 -2.39 0.41", "O 154 (GaZn3) 2.89 2.30 2.35 2.31 2.37 0.87", "O 163 (Ga2Zn) 2.92 5.43 5.58 5.32 5.84 0.23", "Ga 35 (4 O) 2.96 13.9 14.6 14.5 15.1 0.76", "Ga 29 (4 O, was 5 O) 2.98 -16.5 -17.9 -18.0 -18.7 0.91", "O 124 (In2Ga) 3.12 4.98 4.44 4.05 4.73 0.09", "O 89 (InGa2) 3.19 6.04 5.68 5.26 5.92 0.33", "O 144 (In2GaZn) 3.26 1.69 2.42 2.28 2.47 0.73", "O 159 (InGaZn) 3.49 4.55 4.34 3.98 4.55 0.75", "O 78 (In2Zn2) 3.58 2.21 2.74 2.59 2.93 0.97", "In 7 (5 O, was 6 O) 3.67 -260 -239 -237 -252 0.33", "In 18 (6 O) 3.77 -142 -120 -119 -124 0.94", "Ga 38 (4 O) 3.81 15.9 19.4 19.5 20.1 0.48", "Zn 52 (4 O) 3.81 27.5 29.8 30.5 30.1 0.48", "In 9 (5 O) 3.98 95 92 91 98 0.62"]}, "run_times": ["r²SCAN ground state, with core levels and field gradients, in VASP, 2 runs (168 atoms): 471 to 904 s each on 16 vCPUs (Intel Xeon).", "LAK ground state, with core levels and field gradients, in VASP (168 atoms): 1,189 s on 16 vCPUs (AMD EPYC).", "HSE06 ground state, with core levels and field gradients, in VASP (168 atoms): 3,111 s on 16 vCPUs (AMD EPYC)."]}